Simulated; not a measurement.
{"material": "Fdd2 PdF₄(110) on P-3m1 SnSe₂(0001)", "family": "junctions of semiconductors and insulators", "design": {"substrate": "SnSe2", "film": "PdF4", "fit": 1}, "method": "One abrupt interface between two stoichiometric slabs in vacuum, at 0 K, with the film strained to the substrate. Indices are on the axes of each space group's standard setting. Each crystal was relaxed beforehand in r²SCAN+rVV10 in VASP. The learned potential PET-MAD ranked its faces and endings, and with D3 chose the arrangement, and but for magnetic metals and some other magnets set the film's thinning and inner displacements and each slab's far face, which DFT holds as they are. r²SCAN+rVV10 in our DFT code (PAW, 480 eV, dipole correction) relaxed up to 6 Å on each side of the interface, and the same atoms of each slab alone, for up to three pairs of endings. The values are those of the pair with the highest work of separation less the cost of its two cuts, which is the potential's less what the bare slabs gain in DFT. Band edges are those of the unstrained bulk crystals in HSE06, plus any spin–orbit shift from r²SCAN in VASP, lined up by the atoms' potentials in each slab's middle, and followed to the interface along any field there.", "check_against_measurements": {"summary": "The valence offsets were compared with published measurements on 103 pairs, whatever face was measured, and the conduction offsets on 40, many of them derived from measured gaps. They were 0.91 and 0.93 eV off (root mean square). Half of the valence offsets were within 0.38 eV, but 19 missed by over 1 eV, and the worst by 3.9 eV. Sorted afterwards, those with a face that is said to be made neutral by a partly filled plane, or with a warning of a field, did no better than predicting no change, and those with a gap of over 6 eV were about 1.2 eV off. The work and the dipole are unchecked. About a fifth of the library was added after this comparison: most of its magnets, ordered alloys and semimetals, every crystal of over 24 atoms, and those with Pr, Nd or a noble gas.", "properties": {"valence offset": {"bar": "missed, with a mean error in a change of 0.92 eV, against a bar of 0.35 and 1.76 for predicting no change", "least_change_taken_as_resolved": "0.95 eV"}, "conduction offset": {"bar": "missed, with a mean error in a change of 0.70 eV, against a bar of 0.35 and 1.42 for predicting no change", "least_change_taken_as_resolved": "0.95 eV"}}}, "warnings": ["Nothing tests how far the two crystals would react in time, or whether this interface could be grown. Other faces, endings or oxygen contents can give very different values."], "caution": "Some of these results are doubtful; see the notes after them.", "substrate": {"formula": "SnSe2", "space_group": "P-3m1", "lattice_lengths_A": [3.835, 3.835, 6.22], "face": "(0001)", "cells_in_the_ending": 1, "outer_planes_before_relaxing": "Se, Sn at 1.6 Å", "on_the_relaxed_bare_face": "each element's outermost atom lies at a depth of 0.0 Å for Se and 1.6 Å for Sn", "hse06_gap_eV": 1.27, "r2scan_rvv10_gap_without_spin_orbit_coupling_eV": 0.89, "spin_orbit_coupling_included": true, "bare_ionisation_energy_eV": 6.46, "bare_electron_affinity_eV": 5.19}, "film": {"formula": "PdF4", "space_group": "Fdd2", "lattice_lengths_A": [9.1, 9.437, 5.586], "face": "(110)", "cells_in_the_ending": 1, "outer_planes_before_relaxing": "F, F at 0.6 Å, Pd₂F₂ at 1.8 Å, F₂ at 2.1 Å (the cut goes through a plane of F₂, and leaves it partly filled, with F)", "on_the_relaxed_bare_face": "each element's outermost atom lies at a depth of 0.0 Å for F and 1.8 Å for Pd", "note": "The lattice lengths are the unstrained crystal's, and the bare levels the strained film's.", "hse06_gap_eV": 2.96, "r2scan_rvv10_gap_without_spin_orbit_coupling_eV": 1.27, "spin_orbit_coupling_included": true, "bare_ionisation_energy_eV": 10.7, "bare_electron_affinity_eV": 7.75}, "fit": "2 cells of PdF₄(110) on 6 of SnSe₂(0001), with [1-10] along [1-100], in 76.4 Å² and 212 atoms; the film is strained by +3.0% and +1.3% in the plane and −0.7% along its normal", "values": {"valence_offset_eV": -1.67, "conduction_offset_eV": 0.02, "work_of_separation_J_per_m2": 0.38, "shortest_distance_across_A": 2.68, "interface_dipole_eV": 2.58, "alignment": "between types I and II, as the two conduction edges are nearly level"}, "standard_errors": {}, "definitions": {"valence_offset_eV": "The film's valence edge less the substrate's.", "conduction_offset_eV": "The film's conduction edge less the substrate's.", "work_of_separation_J_per_m2": "The energy to part the interface into two relaxed slabs, with the film still strained.", "shortest_distance_across_A": "The shortest distance between an atom of the substrate and one of the film.", "interface_dipole_eV": "How far joining raises the film's levels against the substrate's, from where a common vacuum level puts them."}, "search": ["the learned potential PET-MAD, with D3's dispersion, relaxed 32 placings, and has a work of separation of 0.49 J/m² for this one", "SnSe₂ ends, before relaxing and in one cell of its face, in Se, Sn at 1.6 Å", "PdF₄ ends, before relaxing and in one cell of its face, in F, F at 0.6 Å, Pd₂F₂ at 1.8 Å, F₂ at 2.1 Å (the cut goes through a plane of F₂, and leaves it partly filled, with F)"], "other_endings": [], "bonding": "shortest distance across 2.68 Å (F–Se, the film's atom first); contacts within 1.17 times their covalent radii and 0.7 Å of both atoms' shortest: none", "structure": {"cell_A": [[0.0, 6.642, 0.0], [-11.504, 0.0, 0.0], [0.0, 0.0, 60.48]], "symbols": "Se Sn Se Se Sn Se Se Sn Se Se Sn Se Se Sn Se Se Sn Se Se Sn Se Se Sn Se Se Sn Se Se Sn Se Se Sn Se Se Sn Se Se Sn Se Se Sn Se Se Sn Se Se Sn Se Se Sn Se Se Sn Se Se Sn Se Se Sn Se Se Sn Se Se Sn Se Se Sn Se Se Sn Se F F F F Pd Pd F F F F F F F F Pd Pd F F F F F F F F Pd Pd F F F F F F F F Pd Pd F F F F F F F F Pd Pd F F F F F F F F Pd Pd F F F F F F F F Pd Pd F F F F F F F F Pd Pd F F F F F F F F Pd Pd F F F F F F F F Pd Pd F F F F F F F F Pd Pd F F F F F F F F Pd Pd F F F F F F F F Pd Pd F F F F F F F F Pd Pd F F F F", "substrate_atoms": 72, "positions_from_the_learned_potential_A": [[-5.74, 1.11, 6.79], [-7.66, 0.0, 8.36], [-7.66, 2.22, 9.93], [-5.75, 1.11, 12.96], [-7.67, 0.0, 14.54], [-7.67, 2.21, 16.12], [-5.75, 1.11, 19.18], [-7.67, 0.0, 20.76], [-7.67, 2.21, 22.34], [-5.77, 1.09, 25.31], [-7.66, 6.63, 26.95], [-7.65, 2.17, 28.46], [-7.66, 4.43, 6.79], [-9.58, 3.32, 8.36], [-9.58, 5.54, 9.93], [-7.67, 4.43, 12.96], [-9.59, 3.32, 14.54], [-9.59, 5.53, 16.12], [-7.67, 4.43, 19.18], [-9.59, 3.32, 20.76], [-9.59, 5.53, 22.34], [-7.68, 4.44, 25.36], [-9.6, 3.3, 26.95], [-9.65, 5.54, 28.44], [-1.91, 1.11, 6.79], [-3.83, 0.0, 8.36], [-3.83, 2.22, 9.93], [-1.92, 1.11, 12.96], [-3.83, 0.0, 14.54], [-3.83, 2.21, 16.12], [-1.92, 1.11, 19.18], [-3.83, 0.0, 20.76], [-3.83, 2.21, 22.34], [-1.94, 1.15, 25.3], [-3.85, 6.63, 26.9], [-3.86, 2.18, 28.45], [-3.83, 4.43, 6.79], [-5.74, 3.32, 8.36], [-5.75, 5.54, 9.93], [-3.83, 4.43, 12.96], [-5.75, 3.32, 14.54], [-5.75, 5.53, 16.12], [-3.83, 4.43, 19.18], [-5.75, 3.32, 20.76], [-5.75, 5.53, 22.34], [-3.84, 4.42, 25.33], [-5.75, 3.3, 26.92], [-5.73, 5.52, 28.5], [-9.58, 1.11, 6.79], [-11.5, 0.0, 8.36], [-11.5, 2.22, 9.93], [-9.59, 1.11, 12.96], [0.0, 0.0, 14.54], [0.0, 2.21, 16.12], [-9.59, 1.11, 19.18], [0.0, 0.0, 20.76], [0.0, 2.21, 22.34], [-9.57, 1.12, 25.31], [-11.49, 6.64, 26.83], [-0.0, 2.18, 28.49], [-11.5, 4.43, 6.79], [-1.91, 3.32, 8.36], [-1.91, 5.54, 9.93], [0.0, 4.43, 12.96], [-1.92, 3.32, 14.54], [-1.92, 5.53, 16.12], [0.0, 4.43, 19.18], [-1.92, 3.32, 20.76], [-1.92, 5.53, 22.34], [-11.5, 4.38, 25.3], [-1.91, 3.32, 26.94], [-1.87, 5.57, 28.39], [-2.29, 2.9, 53.69], [-2.41, 6.48, 53.2], [-6.66, 4.4, 52.0], [-3.67, 4.46, 51.96], [-7.94, 3.08, 51.86], [-3.59, 6.39, 51.79], [-3.67, 1.69, 51.68], [-6.66, 1.75, 51.72], [-2.32, 6.26, 50.45], [-5.1, 6.3, 50.47], [-2.2, 3.28, 49.88], [-5.19, 3.29, 49.85], [-3.8, 1.2, 48.7], [-6.55, 1.24, 48.69], [-5.07, 6.51, 48.54], [-6.48, 3.18, 48.53], [-6.55, 5.13, 48.4], [-3.8, 5.18, 48.38], [-5.25, 3.06, 47.16], [-2.24, 3.08, 47.21], [-5.12, 0.08, 46.61], [-2.37, 0.12, 46.66], [-6.71, 4.69, 45.45], [-3.67, 4.68, 45.43], [-7.93, 3.31, 45.28], [-3.6, 6.63, 45.29], [-3.66, 1.94, 45.11], [-6.72, 1.94, 45.11], [-2.37, 6.51, 43.91], [-5.11, 6.52, 43.95], [-2.24, 3.53, 43.36], [-5.25, 3.56, 43.41], [-3.84, 1.49, 42.19], [-6.55, 1.48, 42.18], [-5.06, 0.11, 42.03], [-6.47, 3.43, 42.03], [-6.54, 5.38, 41.86], [-3.85, 5.38, 41.86], [-5.25, 3.31, 40.66], [-2.24, 3.32, 40.7], [-5.12, 0.33, 40.1], [-2.37, 0.36, 40.15], [-6.71, 4.93, 38.94], [-3.67, 4.93, 38.93], [-7.93, 3.55, 38.78], [-3.6, 0.23, 38.78], [-3.66, 2.18, 38.61], [-6.72, 2.18, 38.6], [-2.37, 0.11, 37.4], [-5.11, 0.12, 37.45], [-2.24, 3.77, 36.85], [-5.25, 3.8, 36.9], [-3.79, 1.67, 35.65], [-6.55, 1.73, 35.66], [-5.07, 0.34, 35.53], [-6.48, 3.68, 35.53], [-6.56, 5.62, 35.38], [-3.81, 5.65, 35.36], [-5.2, 3.58, 34.2], [-2.2, 3.58, 34.15], [-5.14, 0.53, 33.6], [-2.32, 0.47, 33.5], [-6.64, 5.23, 32.28], [-3.74, 5.06, 32.32], [-7.93, 3.9, 32.19], [-3.7, 0.37, 32.25], [-3.75, 2.32, 32.12], [-6.64, 2.6, 31.86], [-2.64, 0.27, 30.72], [-2.4, 3.75, 30.31], [-8.04, 2.9, 53.69], [-8.16, 6.48, 53.2], [-0.91, 4.4, 52.0], [-9.43, 4.46, 51.96], [-2.18, 3.08, 51.86], [-9.34, 6.39, 51.79], [-9.42, 1.69, 51.68], [-0.91, 1.75, 51.72], [-8.08, 6.26, 50.45], [-10.85, 6.3, 50.47], [-7.95, 3.28, 49.88], [-10.95, 3.29, 49.85], [-9.55, 1.2, 48.7], [-0.8, 1.24, 48.69], [-10.82, 6.51, 48.54], [-0.73, 3.18, 48.53], [-0.8, 5.13, 48.4], [-9.55, 5.18, 48.38], [-11.0, 3.06, 47.16], [-7.99, 3.08, 47.21], [-10.87, 0.08, 46.61], [-8.12, 0.12, 46.66], [-0.96, 4.69, 45.45], [-9.42, 4.68, 45.43], [-2.18, 3.31, 45.28], [-9.35, 6.63, 45.29], [-9.42, 1.94, 45.11], [-0.97, 1.94, 45.11], [-8.12, 6.51, 43.91], [-10.86, 6.52, 43.95], [-8.0, 3.53, 43.36], [-11.0, 3.56, 43.41], [-9.59, 1.49, 42.19], [-0.79, 1.48, 42.18], [-10.81, 0.11, 42.03], [-0.72, 3.43, 42.03], [-0.79, 5.38, 41.86], [-9.6, 5.38, 41.86], [-11.0, 3.31, 40.66], [-7.99, 3.32, 40.7], [-10.87, 0.33, 40.1], [-8.12, 0.36, 40.15], [-0.96, 4.93, 38.94], [-9.42, 4.93, 38.93], [-2.18, 3.55, 38.78], [-9.35, 0.23, 38.78], [-9.42, 2.18, 38.61], [-0.97, 2.18, 38.6], [-8.12, 0.11, 37.4], [-10.86, 0.12, 37.45], [-8.0, 3.77, 36.85], [-11.0, 3.8, 36.9], [-9.55, 1.71, 35.69], [-0.8, 1.74, 35.66], [-10.81, 0.37, 35.53], [-0.73, 3.69, 35.52], [-0.79, 5.63, 35.35], [-9.53, 5.7, 35.34], [-10.95, 3.59, 34.19], [-7.93, 3.58, 34.13], [-10.84, 0.63, 33.59], [-8.03, 0.74, 33.56], [-0.94, 5.02, 32.13], [-9.42, 5.26, 32.41], [-2.24, 3.69, 32.19], [-9.36, 0.56, 32.27], [-9.42, 2.5, 32.03], [-0.95, 2.37, 31.98], [-8.21, 0.48, 30.81], [-8.07, 4.19, 30.32]], "relaxed_positions_A": [[-5.74, 1.11, 6.79], [-7.66, 0.0, 8.36], [-7.66, 2.22, 9.93], [-5.75, 1.11, 12.96], [-7.67, 0.0, 14.54], [-7.67, 2.21, 16.12], [-5.75, 1.11, 19.18], [-7.67, 0.0, 20.76], [-7.67, 2.21, 22.34], [-5.77, 1.1, 25.3], [-7.67, 6.64, 26.94], [-7.66, 2.17, 28.48], [-7.66, 4.43, 6.79], [-9.58, 3.32, 8.36], [-9.58, 5.54, 9.93], [-7.67, 4.43, 12.96], [-9.59, 3.32, 14.54], [-9.59, 5.53, 16.12], [-7.67, 4.43, 19.18], [-9.59, 3.32, 20.76], [-9.59, 5.53, 22.34], [-7.68, 4.43, 25.36], [-9.6, 3.32, 26.95], [-9.65, 5.56, 28.46], [-1.91, 1.11, 6.79], [-3.83, 0.0, 8.36], [-3.83, 2.22, 9.93], [-1.92, 1.11, 12.96], [-3.83, 0.0, 14.54], [-3.83, 2.21, 16.12], [-1.92, 1.11, 19.18], [-3.83, 0.0, 20.76], [-3.83, 2.21, 22.34], [-1.94, 1.15, 25.3], [-3.86, 6.65, 26.9], [-3.87, 2.2, 28.48], [-3.83, 4.43, 6.79], [-5.74, 3.32, 8.36], [-5.75, 5.54, 9.93], [-3.83, 4.43, 12.96], [-5.75, 3.32, 14.54], [-5.75, 5.53, 16.12], [-3.83, 4.43, 19.18], [-5.75, 3.32, 20.76], [-5.75, 5.53, 22.34], [-3.84, 4.42, 25.34], [-5.75, 3.31, 26.93], [-5.74, 5.53, 28.51], [-9.58, 1.11, 6.79], [-11.5, 0.0, 8.36], [-11.5, 2.22, 9.93], [-9.59, 1.11, 12.96], [0.0, 0.0, 14.54], [0.0, 2.21, 16.12], [-9.59, 1.11, 19.18], [0.0, 0.0, 20.76], [0.0, 2.21, 22.34], [-9.56, 1.13, 25.3], [-11.49, 6.67, 26.83], [-0.0, 2.2, 28.5], [-11.5, 4.43, 6.79], [-1.91, 3.32, 8.36], [-1.91, 5.54, 9.93], [0.0, 4.43, 12.96], [-1.92, 3.32, 14.54], [-1.92, 5.53, 16.12], [0.0, 4.43, 19.18], [-1.92, 3.32, 20.76], [-1.92, 5.53, 22.34], [-11.51, 4.39, 25.32], [-1.92, 3.32, 26.94], [-1.89, 5.6, 28.42], [-2.28, 2.91, 53.68], [-2.4, 6.49, 53.19], [-6.65, 4.41, 51.99], [-3.66, 4.47, 51.95], [-7.92, 3.09, 51.85], [-3.57, 6.4, 51.78], [-3.66, 1.7, 51.67], [-6.65, 1.76, 51.72], [-2.31, 6.27, 50.44], [-5.09, 6.31, 50.46], [-2.19, 3.29, 49.87], [-5.18, 3.3, 49.84], [-3.79, 1.21, 48.69], [-6.54, 1.25, 48.68], [-5.06, 6.52, 48.53], [-6.47, 3.19, 48.52], [-6.54, 5.14, 48.39], [-3.79, 5.19, 48.37], [-5.24, 3.07, 47.15], [-2.23, 3.09, 47.2], [-5.11, 0.09, 46.6], [-2.36, 0.13, 46.65], [-6.7, 4.7, 45.44], [-3.66, 4.69, 45.42], [-7.92, 3.32, 45.27], [-3.58, 6.64, 45.28], [-3.65, 1.95, 45.1], [-6.71, 1.95, 45.1], [-2.36, 6.52, 43.9], [-5.1, 6.53, 43.94], [-2.23, 3.54, 43.35], [-5.24, 3.57, 43.4], [-3.83, 1.5, 42.18], [-6.54, 1.49, 42.17], [-5.05, 0.12, 42.02], [-6.46, 3.44, 42.02], [-6.53, 5.39, 41.85], [-3.83, 5.39, 41.85], [-5.24, 3.32, 40.65], [-2.23, 3.33, 40.69], [-5.11, 0.34, 40.09], [-2.36, 0.37, 40.15], [-6.7, 4.94, 38.93], [-3.66, 4.94, 38.92], [-7.92, 3.57, 38.77], [-3.58, 0.24, 38.77], [-3.65, 2.19, 38.6], [-6.71, 2.19, 38.59], [-2.36, 0.12, 37.39], [-5.1, 0.13, 37.44], [-2.23, 3.78, 36.84], [-5.24, 3.81, 36.89], [-3.8, 1.68, 35.65], [-6.54, 1.74, 35.67], [-5.07, 0.35, 35.52], [-6.47, 3.68, 35.52], [-6.55, 5.62, 35.37], [-3.81, 5.65, 35.34], [-5.21, 3.57, 34.18], [-2.19, 3.53, 34.17], [-5.11, 0.55, 33.6], [-2.29, 0.52, 33.57], [-6.67, 5.23, 32.3], [-3.71, 5.05, 32.39], [-7.96, 3.89, 32.2], [-3.62, 0.35, 32.27], [-3.71, 2.29, 32.1], [-6.67, 2.59, 31.9], [-2.59, 0.17, 30.7], [-2.39, 3.8, 30.34], [-8.03, 2.91, 53.68], [-8.15, 6.49, 53.19], [-0.89, 4.41, 51.99], [-9.42, 4.47, 51.95], [-2.17, 3.09, 51.85], [-9.33, 6.4, 51.78], [-9.41, 1.7, 51.67], [-0.9, 1.76, 51.72], [-8.06, 6.27, 50.44], [-10.84, 6.31, 50.46], [-7.94, 3.29, 49.87], [-10.94, 3.3, 49.84], [-9.54, 1.21, 48.69], [-0.79, 1.25, 48.68], [-10.81, 6.52, 48.53], [-0.72, 3.19, 48.52], [-0.79, 5.14, 48.39], [-9.54, 5.19, 48.37], [-10.99, 3.07, 47.15], [-7.98, 3.09, 47.2], [-10.86, 0.09, 46.6], [-8.11, 0.13, 46.65], [-0.95, 4.7, 45.44], [-9.41, 4.69, 45.42], [-2.17, 3.32, 45.27], [-9.34, 6.64, 45.28], [-9.4, 1.95, 45.1], [-0.96, 1.95, 45.1], [-8.11, 6.52, 43.9], [-10.85, 6.53, 43.94], [-7.98, 3.54, 43.35], [-10.99, 3.57, 43.4], [-9.58, 1.5, 42.18], [-0.78, 1.49, 42.17], [-10.8, 0.12, 42.02], [-0.71, 3.44, 42.02], [-0.78, 5.39, 41.85], [-9.59, 5.39, 41.85], [-10.99, 3.32, 40.65], [-7.98, 3.33, 40.69], [-10.86, 0.34, 40.09], [-8.11, 0.37, 40.15], [-0.95, 4.94, 38.93], [-9.41, 4.94, 38.92], [-2.17, 3.57, 38.77], [-9.34, 0.24, 38.77], [-9.4, 2.19, 38.6], [-0.96, 2.19, 38.59], [-8.11, 0.12, 37.39], [-10.85, 0.13, 37.44], [-7.98, 3.78, 36.84], [-10.99, 3.81, 36.89], [-9.56, 1.71, 35.69], [-0.79, 1.73, 35.69], [-10.81, 0.37, 35.52], [-0.72, 3.68, 35.52], [-0.78, 5.62, 35.34], [-9.54, 5.69, 35.32], [-10.95, 3.56, 34.18], [-7.93, 3.58, 34.15], [-10.85, 0.63, 33.6], [-8.01, 0.73, 33.6], [-0.95, 5.01, 32.21], [-9.43, 5.26, 32.43], [-2.23, 3.67, 32.21], [-9.34, 0.57, 32.29], [-9.44, 2.51, 32.06], [-0.95, 2.35, 31.97], [-8.25, 0.5, 30.78], [-8.11, 4.18, 30.35]], "largest_force_eV_per_A": 0.064}, "notes_on_the_results": {"warnings": ["The slab of PdF₄ carries a field, by which its levels are put 0.17 eV lower at the interface than in its middle. The values are less sure for that.", "Alone, the slab of PdF₄ has states deep in its gap, as a face that isn't fully reconstructed does. Its bare levels, the dipole and the work may therefore be far from a real surface's, and so may the line-up where the crystals hardly bond.", "The joined cell has next to no gap in r²SCAN, so the offsets depend on how the states there are filled.", "The calculated cell of PdF₄ differs in shape from its measured one by over 5%, so the fit and the strains may not be the real crystal's."]}, "run_times": ["structure search with the learned potential PET-MAD and D3 (212 atoms): 839 s on 16 vCPUs (AMD EPYC).", "r²SCAN+rVV10 potentials and edges of a bulk crystal in our DFT code, 2 runs (3 to 10 atoms): 5 to 9 s each on 16 vCPUs (AMD EPYC, Intel Xeon).", "HSE06 band edges of a bulk crystal in our DFT code, 2 runs (3 to 10 atoms): 6 to 19 s each on 16 vCPUs (AMD EPYC, Intel Xeon).", "r²SCAN+rVV10 relaxation of a slab in our DFT code, 3 runs (72 to 212 atoms): 143 to 2,619 s each on 16 vCPUs (Intel Xeon).", "r²SCAN+rVV10 single point of a slab in our DFT code, 3 runs (72 to 212 atoms): 73 to 538 s each on 16 vCPUs (Intel Xeon)."]}